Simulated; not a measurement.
{"formula": "GaCrMoO6", "space_group": "P4_2nm", "property": "phonon spectrum", "method": {"name": "harmonic phonons by finite displacements in r²SCAN+U", "program": "The DFT code for the forces and phonopy 4.13 for the interpolation, with our own scripts for the force constants and sums", "known_error": "In our tests of r²SCAN on magnetic insulators, mostly with a U, the highest optical frequency at Γ, without any longitudinal shift, was typically 1% from the measured one and at worst 35% (17 crystals), and the entropy, which lacks the spins' part, up to 22% too low (4)."}, "notes": ["The force constants are from frozen waves at 6 distinct wavevectors, on a superlattice that is at least 9 Å across.", "The LO–TO splitting is from Born charges and ε∞ found by perturbation theory with PBEsol+U, on the crystal as relaxed in PBEsol+U, with a U of 2.8 eV on Cr and 4.38 eV on Mo, so the longitudinal modes and the highest frequency are less sure than the rest.", "On a superlattice under 10 Å across the displacements may be off by 5% or more, since it has few of the long waves on which they rest.", "The sums over the modes are given whether or not the crystal survives to each temperature, and leave out anharmonicity, thermal expansion and the spins' part.", "An instability between the calculated wavevectors could be missed, as could a weak one to a uniform strain.", "The Debye temperature is that of a Debye spectrum with the same mean frequency, and can lie far from the usual one, which rests on the sound waves.", "The dispersion's lines are in the reciprocal axes of the conventional cell, and run from Γ up to the wave that doubles the primitive cell. A point with * is interpolated, which is least sure for the lowest branches, and can make a real mode imaginary. At ζ = 0 the longitudinal modes have their shift for that direction. On a superlattice under 10 Å across, a low mode with * can be off by half or more, as one was in our test of HfVGe.", "The remaining notes are on the crystal's structure and ground state.", "In our tests on oxides, the gap in r²SCAN with a U missed measured ones by 0.5 eV on average, and was about as often too wide as too narrow.", "r²SCAN+U can choose the wrong magnetic order, or give one to a crystal that really has none."], "values": {"has_imaginary_modes": false, "highest_frequency_cm-1": 824, "optical_frequencies_at_gamma_cm-1": [75, 75, 146, 174, 174, 187, 215, 215, 243, 257, 261, 280, 280, 286, 286, 297, 299, 299, 325, 331, 339, 339, 348, 348, 365, 386, 400, 400, 416, 430, 444, 451, 451, 497, 497, 509, 526, 527, 527, 549, 552, 552, 619, 625, 625, 637, 657, 675, 766, 811, 824], "frequencies_at_zone_boundary_cm-1": {"Z": [61, 61, 79, 79, 157, 157, 161, 161, 179, 179, 203, 203, 244, 244, 273, 273, 304, 304, 312, 312, 324, 324, 330, 330, 344, 344, 363, 363, 402, 402, 434, 434, 450, 450, 472, 472, 494, 494, 531, 531, 533, 533, 548, 548, 611, 611, 625, 625, 651, 651, 768, 768, 818, 818], "M": [72, 72, 102, 102, 142, 142, 169, 169, 192, 192, 229, 229, 274, 274, 289, 289, 292, 292, 300, 300, 302, 302, 334, 334, 355, 355, 362, 362, 387, 387, 415, 415, 418, 418, 470, 470, 473, 473, 509, 509, 516, 516, 524, 524, 575, 575, 633, 633, 706, 706, 748, 748, 807, 807], "A": [86, 86, 106, 106, 146, 146, 190, 201, 220, 220, 230, 230, 233, 233, 262, 262, 284, 284, 289, 290, 299, 305, 341, 353, 357, 361, 361, 361, 403, 403, 415, 425, 425, 426, 467, 467, 476, 477, 494, 499, 499, 527, 536, 536, 570, 570, 633, 633, 702, 705, 749, 750, 804, 810], "X": [112, 112, 158, 158, 160, 160, 178, 178, 180, 180, 196, 196, 239, 239, 265, 265, 287, 287, 311, 311, 327, 327, 333, 333, 353, 353, 366, 366, 409, 409, 416, 416, 418, 418, 449, 449, 485, 485, 506, 506, 538, 538, 590, 590, 614, 614, 641, 641, 684, 684, 753, 753, 809, 809], "R": [113, 113, 146, 146, 169, 169, 176, 176, 181, 181, 215, 215, 250, 250, 263, 263, 283, 283, 298, 298, 313, 313, 320, 320, 355, 355, 373, 373, 404, 404, 415, 415, 426, 426, 443, 443, 492, 492, 512, 512, 536, 536, 589, 589, 610, 610, 649, 649, 677, 677, 758, 758, 805, 805]}, "dispersion_cm-1": {"(ζ, 0, 0)": {"ζ = 0": [0, 0, 0, 75, 76, 146, 174, 175, 187, 215, 222, 243, 257, 261, 280, 286, 286, 288, 297, 299, 325, 331, 333, 339, 345, 348, 365, 386, 387, 400, 416, 416, 430, 444, 451, 452, 497, 509, 509, 526, 527, 528, 549, 552, 608, 619, 625, 637, 657, 675, 749, 766, 811, 824], "ζ = 1/4*": [75, 105, 105, 108, 126, 152, 173, 175, 180, 199, 200, 226, 245, 257, 269, 274, 278, 306, 313, 313, 315, 333, 333, 342, 344, 351, 355, 375, 401, 404, 414, 421, 422, 430, 451, 452, 489, 489, 507, 521, 530, 538, 563, 569, 615, 628, 631, 634, 662, 692, 742, 764, 807, 820], "ζ = 1/2": [112, 112, 158, 158, 160, 160, 178, 178, 180, 180, 196, 196, 239, 239, 265, 265, 287, 287, 311, 311, 327, 327, 333, 333, 353, 353, 366, 366, 409, 409, 416, 416, 418, 418, 449, 449, 485, 485, 506, 506, 538, 538, 590, 590, 614, 614, 641, 641, 684, 684, 753, 753, 809, 809]}, "(ζ, ζ, 0)": {"ζ = 0": [0, 0, 0, 75, 76, 146, 174, 175, 187, 215, 222, 243, 257, 261, 280, 286, 286, 288, 297, 299, 325, 331, 333, 339, 345, 348, 365, 386, 387, 400, 416, 416, 430, 444, 451, 452, 497, 509, 509, 526, 527, 528, 549, 552, 608, 619, 625, 637, 657, 675, 749, 766, 811, 824], "ζ = 1/4*": [79, 86, 97, 134, 157, 167, 170, 172, 188, 203, 218, 219, 230, 243, 262, 290, 295, 295, 304, 315, 323, 323, 325, 337, 340, 352, 364, 381, 390, 403, 406, 413, 423, 434, 441, 466, 481, 488, 506, 515, 534, 535, 545, 566, 594, 617, 628, 641, 663, 717, 732, 772, 804, 818], "ζ = 1/2": [72, 72, 102, 102, 142, 142, 169, 169, 192, 192, 229, 229, 274, 274, 289, 289, 292, 292, 300, 300, 302, 302, 334, 334, 355, 355, 362, 362, 387, 387, 415, 415, 418, 418, 470, 470, 473, 473, 509, 509, 516, 516, 524, 524, 575, 575, 633, 633, 706, 706, 748, 748, 807, 807]}, "(0, 0, ζ)": {"ζ = 0": [0, 0, 0, 75, 75, 146, 174, 174, 187, 215, 215, 243, 257, 261, 280, 280, 286, 286, 299, 299, 306, 331, 339, 339, 348, 348, 360, 365, 400, 400, 416, 430, 444, 451, 451, 497, 497, 508, 526, 527, 527, 549, 552, 552, 583, 619, 625, 625, 647, 657, 749, 766, 811, 824], "ζ = 1/4*": [40, 40, 78, 78, 84, 155, 166, 166, 200, 209, 209, 212, 232, 275, 275, 284, 289, 298, 298, 303, 303, 335, 335, 346, 346, 346, 352, 366, 401, 401, 423, 441, 443, 450, 450, 495, 495, 499, 527, 530, 530, 539, 550, 550, 596, 617, 625, 625, 648, 655, 756, 769, 813, 823], "ζ = 1/2": [61, 61, 79, 79, 157, 157, 161, 161, 179, 179, 203, 203, 244, 244, 273, 273, 304, 304, 312, 312, 324, 324, 330, 330, 344, 344, 363, 363, 402, 402, 434, 434, 450, 450, 472, 472, 494, 494, 531, 531, 533, 533, 548, 548, 611, 611, 625, 625, 651, 651, 768, 768, 818, 818]}}, "density_of_states": {"bin_width_cm-1": 50, "percent_of_modes": [0, 3, 5, 10, 7, 9, 13, 7, 10, 6, 8, 4, 6, 3, 2, 3, 4]}, "mean_frequency_cm-1": 397, "mean_frequency_by_element_cm-1": {"Ga": 217, "Cr": 307, "Mo": 254, "O": 465}, "debye_temperature_of_the_mean_frequency_K": 761, "widest_gap_cm-1": 31, "branch_groups": [{"branches": 50, "range_cm-1": [0, 720], "kinetic_energy_percent": {"O": 64, "Ga": 12, "Cr": 12, "Mo": 12}}, {"branches": 2, "range_cm-1": [728, 772], "kinetic_energy_percent": {"O": 90}}, {"branches": 2, "range_cm-1": [803, 824], "kinetic_energy_percent": {"O": 98}}], "zero_point_energy_meV_per_atom": 73.8, "vibrational_free_energy_meV_per_atom": {"50 K": 74, "100 K": 73, "200 K": 66, "298 K": 53, "600 K": -22, "1000 K": -176}, "vibrational_entropy_J_per_K_mol_atoms": {"50 K": 0.6, "100 K": 2.9, "200 K": 9.6, "298 K": 16.1, "600 K": 30.7, "1000 K": 42.7}, "isochoric_heat_capacity_J_per_K_mol_atoms": {"50 K": 1.6, "100 K": 5.9, "200 K": 13.8, "298 K": 18.2, "600 K": 22.8, "1000 K": 24.1}, "isochoric_specific_heat_at_298_K_J_per_g_K": 0.523, "mean_on_site_force_constant_N_per_m": {"Ga": 242, "Cr": 338, "Mo": 501, "O": 233}, "rms_displacement_along_one_axis_at_298_K_Å": {"Ga": 0.067, "Cr": 0.056, "Mo": 0.057, "O": 0.07}, "rms_displacement_along_one_axis_at_0_K_Å": {"Ga": 0.037, "Cr": 0.036, "Mo": 0.031, "O": 0.052}, "rms_displacement_by_axis_at_298_K_Å": {"Ga": {"c": 0.056, "perpendicular to c": 0.072}, "Cr": {"c": 0.051, "perpendicular to c": 0.058}, "Mo": {"c": 0.052, "perpendicular to c": 0.059}, "O": {"c": 0.065, "perpendicular to c": 0.072}}}, "structure": {"cell": {"a": 4.579, "c": 8.869}, "sites": [["Ga", "2a", 0, 0, 0], ["Cr", "2a", 0, 0, 0.3293], ["Mo", "2a", 0, 0, 0.6635], ["O", "4c", 0.1948, 0.1948, 0.8256], ["O", "4c", 0.1956, 0.1956, 0.5043], ["O", "4c", 0.2001, 0.2001, 0.1641]], "relaxed_in": "r²SCAN+U (U = 1 eV on Cr and 2.7 eV on Mo)", "starting_structure": "a calculated one from the Alexandria database"}, "ground_state": {"method": "r²SCAN+U", "program": "dft", "energy_above_hull_meV_per_atom": 45, "magnetic_order": "antiferromagnetic"}, "notes_on_the_results": {"notes": ["The optical frequencies at Γ are without the shift of the longitudinal modes, which takes none above the highest.", "The zone's boundary is listed only where a wave doubles the cell. The softest mode there has 44% of its kinetic energy on Mo, 30% on Ga and 17% on O, and moves the atoms mostly perpendicular to c.", "The forces are those of its calculated antiferromagnetic order at 0 K."]}, "run_times": {"this_property": ["r²SCAN+U single point, 74 runs (spin-polarised): from 16 s (36 atoms, 64 k-points) to 2.9 min (72 atoms, 32 k-points) on 16 vCPUs, summing to 80 min.", "PBEsol+U single point (36 atoms, 32 k-points, spin-polarised): 24 s on 4 vCPUs (Intel Xeon).", "PBEsol+U single point (36 atoms, 147 k-points, spin-polarised): 23 s on 16 vCPUs (Intel Xeon).", "PBEsol+U relaxation (36 atoms, 32 k-points, spin-polarised, 6 steps): 17 s on 16 vCPUs (Intel Xeon).", "PBEsol+U single point with band energies, 2 runs (36 atoms, 147 k-points, spin-polarised): 23 s (bands at 10 k-points) and 42 s (bands at 39 k-points) on 16 vCPUs.", "PBEsol+U DFPT permittivity and Born charges with their ground state (36 atoms, 75 k-points, further k-points of its own for the field's response, spin-polarised): 55 s on 16 vCPUs (AMD EPYC).", "phonopy, phonon spectrum and thermal properties from given force constants (18 atoms): 2 s on 4 vCPUs (AMD EPYC).", "phonopy, phonon density of states from given force constants (18 atoms): 1 s on 4 vCPUs (AMD EPYC).", "phonopy, phonon dispersion from given force constants (18 atoms): 1 s on 4 vCPUs (AMD EPYC).", "Together these used 22 vCPU-hours."]}}